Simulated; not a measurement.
{"formula": "Ba2RhPt3In4", "space_group": "P-4m2", "property": "plasma frequency and Fermi velocity", "method": {"name": "r²SCAN", "program": "The DFT code and BoltzTraP2 26.3.1", "known_error": "In our tests on 28 metals, its plasma frequencies missed the measured ones by 13% in the median and were mostly too high, most of all in the magnets Fe and FeSn, at 1.7 and 2.6 times the measured."}, "notes": ["BoltzTraP2 interpolated the bands from 228 irreducible k-points. The sums over the Fermi surface are at 300 K, without spin–orbit coupling. The plasma frequency is Drude's, unscreened. All electrons are taken to have one mean free path λ, which isn't calculated. Correlations that make electrons heavier are left out.", "These are the figures of the magnetic order that is given, and can change much with that order."], "caution": "The crystal's structure or ground state is in some doubt; see the notes after the results.", "values": {"plasma_frequency_eV": 3.83, "rms_fermi_velocity_1e5_m_per_s": 5.06, "resistivity_times_mean_free_path_1e-16_ohm_m2": 18.1, "lowest_plasma_frequency_eV": 2.79, "highest_plasma_frequency_eV": 4.25, "resistivity_times_mean_free_path_along_best_axis_1e-16_ohm_m2": 14.2, "resistivity_times_mean_free_path_along_worst_axis_1e-16_ohm_m2": 41.2, "spin_polarisation_of_current_percent": 13}, "structure": {"cell": {"a": 4.704, "c": 10.931}, "sites": [["Ba", "2g", 0, 0.5, 0.2377], ["Rh", "1a", 0, 0, 0], ["Pt", "1b", 0.5, 0.5, 0], ["Pt", "2g", 0, 0.5, 0.6306], ["In", "1c", 0.5, 0.5, 0.5], ["In", "1d", 0, 0, 0.5], ["In", "2g", 0, 0.5, 0.8805]], "relaxed_in": "r²SCAN", "starting_structure": "a calculated one from the Alexandria database"}, "ground_state": {"method": "r²SCAN", "program": "dft", "energy_above_hull_meV_per_atom": 29, "magnetic_order": "ferromagnetic", "kind_of_order_is_decided_in_this_method": false}, "notes_on_the_results": {"notes": ["The plasma frequency is 4.25 eV in the ab plane and 2.79 along c, with a root mean square of 3.83.", "The resistivity times λ is 14.2 × 10⁻¹⁶ Ω m² in the ab plane and 41.2 along c, with a harmonic mean of 18.1.", "The mean plasma frequency is 2.87 eV for the majority spin and 2.53 eV for the minority spin, which add in squares. In these sums the two spins have 0.31 and 0.22 states per eV and atom, with root-mean-square velocities of 5.00 and 5.15 × 10⁵ m/s. With one relaxation time, the current's spin polarisation is 13%, in favour of the majority spin.", "The remaining notes are on the crystal's structure and ground state.", "The magnetic order is undecided, since the lowest states are too close to rank with confidence. DFT often gives a metal weak moments that the real one lacks, so this one's may not be real."]}, "run_times": {"this_property": ["r²SCAN single point with band energies, 5 runs (10 atoms, 512 k-points, spin-polarised): from 28 s (bands at 40 k-points) to 1.7 min (bands at 320 k-points) on 16 vCPUs (AMD EPYC), summing to 5.7 min.", "BoltzTraP2, band interpolation and Boltzmann transport, 3 runs (10 atoms, 19 bands): from 7 s (40 irreducible k-points) to 9 s (228 irreducible k-points) on 4 vCPUs (AMD EPYC), summing to 24 s.", "Together these used 92 vCPU-minutes."]}}